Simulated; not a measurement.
{"formula": "Na2U2ZrS6", "space_group": "C2/m", "property": "Bader charges", "method": {"name": "r²SCAN, with Bader's analysis of the density", "program": "our DFT code", "known_error": "In our tests on over 100 crystals, our DFT code's and VASP's mean charges of an element differed by 0.01 e in the median, and by about 0.3 e at most, in perchlorates, where our DFT code's match a calculation with all the electrons."}, "notes": ["A Bader charge is not an oxidation state: in a salt it's usually smaller, and in an alloy it also counts how the atoms share the space.", "Our own script averages the atoms' charges, and gives any maximum of the density on a bond between two like atoms of a non-metal or metalloid to those atoms.", "Electrons between the atoms, as in an electride, count as an atom's unless the density has a maximum there.", "The values leave out spin–orbit coupling.", "The remaining notes are on the crystal's structure and ground state.", "A partly filled 5f shell has several states in r²SCAN, and a calculation can end in one that is up to 0.1 eV per atom above the lowest, with another gap and another ranking of the magnetic orders.", "The ground state's moments on uranium are the spins alone, without the orbital moments that spin–orbit coupling brings. The real moments on uranium, and their order, may be quite different, or they may vanish.", "r²SCAN puts the filled 5f levels of uranium too high and the empty ones too low, which can close a gap, and then makes its magnetic order unreliable.", "r²SCAN can give a metal moments that are too large, or that the real one lacks, and can choose the wrong order."], "caution": "The crystal's structure or ground state is in some doubt; see the notes after the results.", "values": {"mean_charges_e": {"Na": 0.87, "U": 1.96, "Zr": 2.09, "S": -1.29}, "mean_basin_volumes_Å3": {"Na": 9.6, "U": 20.7, "Zr": 13.3, "S": 32.5}}, "structure": {"cell": {"a": 6.88, "b": 11.745, "c": 7.065, "beta": 108.55}, "sites": [["Na", "4g", 0, 0.1678, 0], ["U", "4h", 0, 0.3353, 0.5], ["Zr", "2c", 0, 0, 0.5], ["S", "4i", 0.2353, 0, 0.2757], ["S", "8j", 0.2306, 0.1596, 0.7232]], "relaxed_in": "r²SCAN", "starting_structure": "a calculated one from the Alexandria database"}, "ground_state": {"method": "r²SCAN", "program": "our DFT code", "energy_above_hull_meV_per_atom": 43, "magnetic_order": "ferromagnetic", "kind_of_order_is_decided_in_this_method": false}, "notes_on_the_results": {"notes": ["The remaining notes are on the crystal's structure and ground state.", "The magnetic order is undecided, since an order that lay near or below parallel spins in rougher runs has no final run on this structure.", "The ground state's bands, in r²SCAN, touch or overlap only slightly, and that functional can close a real gap."]}, "run_times": {"this_property": ["Our DFT code, r²SCAN single point with Bader charges, with its SCF unconverged (22 atoms, 192 k-points, spin-polarised): 5.8 min on 16 vCPUs (AMD EPYC).", "Our DFT code, r²SCAN single point with Bader charges (22 atoms, 192 k-points, spin-polarised): 10 min on 32 vCPUs (AMD EPYC).", "Together these used 7.2 vCPU-hours."]}}